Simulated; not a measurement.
{"formula": "LiMgVF6", "space_group": "P4_2nm", "property": "magnetic ordering temperature, exchange couplings and magnons", "method": {"name": "r²SCAN+U (U = 1 eV on V) fit to collinear orders' energies, with a classical Monte Carlo", "program": "The DFT code and UppASD 6.0.2", "known_error": "On oxides and fluorides with a U it was mostly too low, and came within a quarter of the measured ordering temperature for 7 of 9 in our first test but only 1 of 11 in a second, where it gave 0.1 to 2 times the measured one, and it was far too high for a ferromagnetic iodide."}, "notes": ["These values belong to the calculated collinear order, which may well not be the real one, and another order would have others.", "The couplings are from the energies of collinear orders, with the relaxed crystal held. 14 runs were made, in cells of up to 36 atoms. The k-meshes have 24 to 75 points.", "The model leaves out anisotropy, which can hold a collinear order against a small gain.", "The Curie–Weiss temperature is much rougher than an ordering temperature, and can have the wrong sign where couplings compete.", "A coupling's neighbours are the number of such pairs that an atom of its first site has, on average.", "With the same couplings, quantum spins S would have mean-field and Curie–Weiss temperatures (S + 1)/S times as large as these classical ones.", "With a U the couplings and magnons may still be too strong. Classical spins order too low, which can hide that in the temperature.", "The remaining notes are on the crystal's structure and ground state.", "In our tests on five chlorides and bromides, the gap in r²SCAN with a U was up to 1.5 eV too narrow. We have tested no fluoride, whose gap may be several eV too narrow.", "r²SCAN+U can choose the wrong magnetic order, or give one to a crystal that really has none."], "caution": "Some of these results are doubtful; see the notes after them.", "values": {"curie_temperature_K": null, "mean_field_temperature_K": null, "curie_weiss_temperature_K": -0.21, "model_keeps_the_order": false, "magnon_bandwidth_meV": null, "mean_spins_with_what_they_induce_μB": {"V": 2.0}, "chief_couplings": [{"pair": "V–V", "distance_Å": 4.62, "neighbours": 4, "J_meV": -0.03}, {"pair": "V–V", "distance_Å": 5.6, "neighbours": 4, "J_meV": 0.01}, {"pair": "V–V", "distance_Å": 5.6, "neighbours": 4, "J_meV": 0.0}, {"pair": "V–V", "distance_Å": 6.53, "neighbours": 2, "J_meV": 0.0}, {"pair": "V–V", "distance_Å": 9.1, "neighbours": 2, "J_meV": 0.0}]}, "structure": {"cell": {"a": 4.618, "c": 9.098}, "sites": [["Li", "2a", 0, 0, 0], ["Mg", "2a", 0, 0, 0.3339], ["V", "2a", 0, 0, 0.6683], ["F", "4c", 0.1938, 0.1938, 0.504], ["F", "4c", 0.1984, 0.1984, 0.829], ["F", "4c", 0.2043, 0.2043, 0.1709]], "relaxed_in": "r²SCAN+U (U = 1 eV on V)", "starting_structure": "a calculated one from the Alexandria database"}, "ground_state": {"method": "r²SCAN+U", "program": "dft", "energy_above_hull_meV_per_atom": 0, "magnetic_order": "ferromagnetic", "kind_of_order_is_decided_in_this_method": false}, "notes_on_the_results": {"notes": ["They are fitted to E = −Σ J e·e over pairs of unit vectors, so a positive J favours parallel spins. There are 5 couplings, out to 9.1 Å, which take in those of longer bonds. The fit has no separate term for 3 bonds within that reach, the shortest at 6.53 Å, so their couplings are either missing or taken in by others. The fit misses the energies by 0.00 meV per spin, where those energies span 0.17 meV per spin. One of the orders lies 0.10 meV per spin below the calculated order.", "All of one atom's couplings add up to: V −0.05 meV.", "Cooled in UppASD, the model ends in another collinear order, 0.10 meV per spin below this order. In that state the V–V pairs at 4.62 Å that are parallel in this order have a mean cosine of −1.00, and the V–V pairs at 5.60 Å that are parallel in this order have a mean cosine of 0.00.", "In a classical Monte Carlo (UppASD) the cooled state orders at 0.44 K, against 0.60 K in mean field. Since that state isn't the collinear order that was calculated, neither of its temperatures is given as a value.", "The remaining notes are on the crystal's structure and ground state.", "The magnetic order is undecided, since the lowest states are too close to rank with confidence."]}, "run_times": {"this_property": ["r²SCAN+U single point, 9 runs (spin-polarised): from 18 s (18 atoms, 75 k-points) to 69 s (36 atoms, 24 k-points) on 4 vCPUs (Intel Xeon), summing to 6.0 min.", "r²SCAN+U single point, 5 runs (36 atoms, spin-polarised): from 11 s (24 k-points) to 19 s (32 k-points) on 16 vCPUs (Intel Xeon), summing to 70 s.", "UppASD, classical Heisenberg Monte Carlo temperature scan with the model's ground state (2 spins and 16 couplings per cell, supercells of some thousands of spins): 38 s on 16 vCPUs (AMD EPYC).", "Together these used 53 vCPU-minutes."]}}